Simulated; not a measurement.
{"formula": "LaPtZn2Si", "space_group": "Imm2", "property": "optical response and colour of a metal", "method": {"name": "r²SCAN", "program": "dft", "known_error": "In our tests on 21 metals, its reflectance near 633 nm missed the measured one by 4 percentage points in the median, but by 19 to 28 in copper, TiN and AuAl₂, and in an earlier test by 38 in VN."}, "notes": ["The spectrum is that of independent particles, without local fields or spin–orbit coupling. The free electrons' damping isn't calculated, but taken as 0.1 eV. The transitions between bands are smeared by 0.1 eV, and their lifetimes, which would smooth peaks and dips, are left out.", "A reflectance is a flat surface's at normal incidence, and the colour is that of its mirror reflection in daylight. They and ε are means over polarisations. The film is free-standing and has that mean ε, and the sunlight is AM1.5G. The sphere is far smaller than the wavelength, and a value for a range is a mean over photon energy.", "r²SCAN misplaces the f levels of La, so the transitions from or to them are unreliable.", "The lowest plasmon is taken as the first energy at which ε₁ rises through zero with an ε₂ under 2, or under 5 if that zero is sharp. The strongest peak of energy loss can lie far higher. Over 8 eV ε₁ often grazes zero, so the plasmon can be many eV wide, and another zero could have counted. Its energy hasn't been tested against measurement."], "values": {"unscreened_plasma_energy_of_free_electrons_eV": 4.88, "least_unscreened_plasma_energy_over_polarisations_eV": 4.58, "polarisation_of_plasmon_and_onset": "along c", "lowest_plasmon_eV": 14.03, "interband_onset_eV": null, "reflectance_percent": {"450 nm": 43, "550 nm": 48, "633 nm": 55, "650 nm": 58}, "permittivity_at_633_nm": {"ε1": -5.1, "ε2": 13}, "interband_ε2": {"0.5 eV": 36, "0.75 eV": 38, "1 eV": 34, "1.25 eV": 25, "1.5 eV": 21, "2 eV": 12, "3 eV": 10, "5 eV": 9.8}, "plasmonic_quality_−ε1/ε2_at_633_nm": 0.4, "colour_CIELAB": {"L*": 75, "a*": 3, "b*": 5, "C*": 6}, "sunlight_absorbed_by_an_opaque_piece_percent": 41, "daylight_through_a_10_nm_film_percent": 35, "width_of_hyperbolic_range_eV": 0.0, "absorption_of_a_small_sphere_in_water_um2_per_um3": {"400 to 700 nm": 22, "700 to 1350 nm": 5.6}, "mean_interband_ε2_from_800_to_2500_nm": 31}, "structure": {"cell": {"a": 4.284, "b": 4.282, "c": 10.229}, "sites": [["La", "2a", 0, 0, 0], ["Pt", "2b", 0, 0.5, 0.2381], ["Zn", "2a", 0, 0, 0.3823], ["Zn", "2b", 0, 0.5, 0.7497], ["Si", "2a", 0, 0, 0.6238]], "relaxed_in": "r²SCAN", "starting_structure": "a calculated one from the Alexandria database"}, "ground_state": {"method": "r²SCAN", "program": "dft", "energy_above_hull_meV_per_atom": 73, "magnetic_order": "none"}, "notes_on_the_results": {"notes": ["The free electrons' plasma energy is 4.88 eV (4.9 along a, 4.6 along b and 5.2 along c). The plasmon is given for light polarised along c, where the crystal conducts best. That polarisation's ε₁ first rises through zero at 2.40 eV, but with an ε₂ of 8.2 that is too damped to count as a plasmon. The lowest zero that is sharp, or has little loss, is the plasmon at 14.03 eV.", "Up to 8 eV, the mean ε₂ of the transitions between bands has a local peak of 38 at 0.8 eV. For light polarised along c, the ε₂ of the transitions between bands is already over 1 at 0.3 eV, the lowest energy that is looked at, so no onset is given. A clear window, in which it stays under 1 just above the plasmon, is looked for only where the plasmon lies under 5 eV.", "At 633 nm, by axis, ε is −1.4 + 11i along a, −8.4 + 18i along b and −5.4 + 8.5i along c. Depending on the polarisation, it reflects 46% along a, 63% along b and 57% along c, a contrast of 16 points by the unrounded values.", "The absorption of a small sphere of it in water has no strong, clear peak between 0.5 and 5 eV, but rises to 48 μm² per μm³ by 5 eV. The sphere's plasmon needs ε₁ near −3.5 and a small ε₂.", "From 2.02 eV to 4.22 eV, ε₁ is negative for one polarisation and positive for another, and that is the widest of several such stretches. But to count as hyperbolic it has to be larger in size than ε₂ in both, and no such range is 0.05 eV wide. Within that stretch it comes nearest at 2.70 eV, where ε is −2.6 + 12i along a, 1.2 + 11i along b and 2.0 + 9.0i along c."]}, "run_times": {"this_property": ["r²SCAN single point with independent-particle optics (5 atoms, 600 k-points, 75 bands, k·p interpolation between the k-points): 77 s on 4 vCPUs (AMD EPYC)."]}}